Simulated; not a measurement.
{"formula": "Y5CoSe4", "space_group": "I4/m", "property": "altermagnetism and spin splitting", "method": {"name": "r²SCAN", "program": "dft", "known_error": "Its classing of a given order agreed with a second analysis for all 137 antiferromagnets in our tests, so it is as sure as the calculated order and structure."}, "notes": ["The remaining notes are on the crystal's structure and ground state.", "r²SCAN can give a metal moments that are too large, or that the real one lacks, and can choose the wrong order."], "caution": "The crystal's structure or ground state is in some doubt; see the notes after the results.", "structure": {"cell": {"a": 9.137, "c": 5.81}, "sites": [["Y", "2a", 0, 0, 0], ["Y", "8h", 0.2308, 0.4099, 0], ["Co", "2b", 0, 0, 0.5], ["Se", "8h", 0.0938, 0.6939, 0]], "relaxed_in": "r²SCAN", "starting_structure": "a calculated one from the Alexandria database"}, "values": {"is_altermagnet": false, "largest_spin_moment_within_a_sphere_μB": 0.95}, "ground_state": {"method": "r²SCAN", "program": "dft", "energy_above_hull_meV_per_atom": 30, "magnetic_order": "antiferromagnetic"}, "notes_on_the_results": {"notes": ["In the calculated order, spins are opposed in all of the Co–Co pairs at 5.81 Å and in half at 7.08 Å. The real crystal's pattern can be another.", "It isn't an altermagnet, since a translation takes one spin's atoms to the other's, which makes the two spins' bands the same at every k-point. None of the orders that were searched is one.", "The remaining notes are on the crystal's structure and ground state.", "The ground state's bands, in r²SCAN, touch or overlap only slightly, and that functional can close a real gap."]}}